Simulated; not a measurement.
{"formula": "CuCdVO4", "space_group": "Cmcm", "property": "phonon spectrum", "method": {"name": "harmonic phonons by finite displacements in r²SCAN", "program": "The DFT code for the forces and phonopy 4.13 for the interpolation, with our own scripts for the force constants and sums", "known_error": "In our tests of r²SCAN on insulators without moments, the highest optical frequency at Γ, without any longitudinal shift, was typically 1.3% from the measured one (91 crystals) and the entropy at 298 K 1.2% (62), with nine in ten within about 6 and 4%, but one soft polar mode was 30% too low."}, "notes": ["The force constants are from frozen waves at 6 distinct wavevectors, on a superlattice that is at least 10 Å across.", "The LO–TO splitting is from Born charges and ε∞ found by perturbation theory with r²SCAN.", "The optical frequencies at Γ are without the shift of the longitudinal modes.", "The sums over the modes are given whether or not the crystal survives to each temperature, and leave out anharmonicity and thermal expansion.", "An instability between the calculated wavevectors could be missed, as could a weak one to a uniform strain.", "The Debye temperature is that of a Debye spectrum with the same mean frequency, and can lie far from the usual one, which rests on the sound waves.", "The dispersion's lines are in the reciprocal axes of the conventional cell, and run from Γ up to the wave that doubles the primitive cell. A point with * is interpolated, which is least sure for the lowest branches, and can make a real mode imaginary. At ζ = 0 the longitudinal modes have their shift for that direction.", "Wavevectors q are in the reciprocal axes of the conventional cell. After ≡ comes the shortest equivalent one.", "The remaining notes are on the crystal's structure and ground state.", "r²SCAN binds monovalent Cu in oxides too weakly against divalent Cu and the metal, by about 0.1 eV for each Cu atom in our test against measurement. So it makes Cu₂O unstable against CuO and Cu, though the real one is stable.", "r²SCAN puts Cu's and Ag's filled d levels too high, so such a compound's gap is typically 0.8 to 1.5 eV too narrow, and can close."], "values": {"has_imaginary_modes": false, "highest_frequency_cm-1": 871, "optical_frequencies_at_gamma_cm-1": [43, 53, 74, 76, 76, 95, 96, 119, 135, 155, 157, 164, 165, 171, 190, 213, 229, 235, 264, 290, 308, 326, 338, 342, 365, 381, 381, 404, 417, 438, 447, 673, 707, 751, 753, 804, 822, 824, 832], "highest_longitudinal_frequency_at_gamma_cm-1": 870, "frequencies_at_zone_boundary_cm-1": {"q = (1, 0, 1/2) ≡ (0, 1, 1/2)": [43, 43, 67, 67, 72, 72, 99, 99, 123, 123, 145, 145, 161, 161, 183, 183, 189, 189, 227, 227, 233, 233, 298, 298, 317, 317, 342, 342, 359, 359, 405, 405, 480, 480, 693, 693, 772, 772, 824, 824, 839, 839], "q = (1, 0, 0) ≡ (0, 1, 0)": [43, 45, 47, 59, 65, 68, 78, 86, 94, 108, 113, 135, 162, 163, 172, 173, 184, 192, 196, 225, 243, 246, 287, 307, 319, 332, 339, 363, 393, 395, 402, 431, 445, 452, 676, 710, 777, 789, 813, 827, 827, 857], "q = (0, 0, 1/2)": [46, 46, 53, 53, 68, 68, 94, 94, 129, 129, 136, 136, 155, 155, 169, 169, 185, 185, 243, 243, 244, 244, 307, 307, 308, 308, 353, 353, 355, 355, 388, 388, 480, 480, 690, 690, 741, 741, 809, 809, 865, 865], "q = (1/2, 1/2, 0)": [48, 51, 62, 63, 65, 74, 77, 86, 93, 115, 121, 121, 140, 147, 182, 187, 194, 218, 221, 224, 248, 249, 298, 313, 319, 336, 338, 344, 379, 402, 411, 424, 436, 449, 718, 726, 743, 782, 818, 819, 823, 856], "q = (1/2, 1/2, 1/2)": [51, 51, 70, 70, 83, 83, 105, 105, 110, 110, 148, 148, 158, 158, 184, 184, 210, 210, 229, 229, 245, 245, 302, 302, 312, 312, 337, 337, 369, 369, 388, 388, 478, 478, 718, 718, 749, 749, 809, 809, 854, 854]}, "dispersion_cm-1": {"(ζ, 0, 0)": {"ζ = 0": [0, 0, 0, 48, 53, 74, 76, 76, 95, 96, 119, 135, 157, 163, 164, 165, 171, 190, 229, 235, 264, 265, 291, 308, 326, 338, 342, 365, 381, 381, 404, 417, 438, 447, 673, 751, 753, 804, 822, 824, 832, 833], "ζ = 1/2*": [48, 50, 53, 61, 69, 72, 76, 90, 94, 103, 122, 133, 142, 159, 170, 181, 215, 217, 219, 223, 235, 248, 312, 312, 321, 321, 342, 346, 376, 403, 403, 428, 437, 448, 726, 728, 732, 802, 815, 820, 822, 847], "ζ = 1": [43, 45, 47, 59, 65, 68, 78, 86, 94, 108, 113, 135, 162, 163, 172, 173, 184, 192, 196, 225, 243, 246, 287, 307, 319, 332, 339, 363, 393, 395, 402, 431, 445, 452, 676, 710, 777, 789, 813, 827, 827, 857]}, "(0, ζ, 0)": {"ζ = 0": [0, 0, 0, 43, 53, 74, 76, 76, 96, 102, 119, 135, 155, 164, 165, 171, 190, 211, 213, 229, 235, 264, 290, 308, 326, 338, 345, 365, 381, 381, 404, 417, 438, 464, 673, 707, 753, 774, 804, 822, 832, 863], "ζ = 1/2*": [30, 36, 43, 53, 63, 71, 86, 93, 95, 95, 108, 136, 148, 159, 175, 179, 182, 199, 214, 219, 239, 253, 288, 316, 321, 330, 343, 359, 389, 390, 406, 431, 434, 458, 674, 709, 769, 778, 808, 822, 830, 862], "ζ = 1": [43, 45, 47, 59, 65, 68, 78, 86, 94, 108, 113, 135, 162, 163, 172, 173, 184, 192, 196, 225, 243, 246, 287, 307, 319, 332, 339, 363, 393, 395, 402, 431, 445, 452, 676, 710, 777, 789, 813, 827, 827, 857]}, "(0, 0, ζ)": {"ζ = 0": [0, 0, 0, 43, 53, 74, 76, 78, 95, 96, 121, 135, 155, 157, 164, 165, 171, 190, 213, 229, 248, 264, 290, 308, 326, 338, 342, 368, 381, 381, 411, 417, 438, 447, 673, 707, 751, 753, 822, 824, 832, 870], "ζ = 1/4*": [28, 33, 45, 50, 67, 79, 91, 94, 96, 122, 136, 143, 148, 152, 157, 161, 163, 193, 216, 246, 248, 259, 289, 307, 329, 331, 336, 370, 370, 373, 379, 398, 465, 469, 678, 702, 745, 748, 813, 816, 848, 871], "ζ = 1/2": [46, 46, 53, 53, 68, 68, 94, 94, 129, 129, 136, 136, 155, 155, 169, 169, 185, 185, 243, 243, 244, 244, 307, 307, 308, 308, 353, 353, 355, 355, 388, 388, 480, 480, 690, 690, 741, 741, 809, 809, 865, 865]}}, "density_of_states": {"bin_width_cm-1": 50, "percent_of_modes": [4, 15, 11, 10, 11, 3, 11, 8, 3, 4, 0, 0, 0, 2, 5, 3, 7, 2]}, "mean_frequency_cm-1": 326, "mean_frequency_by_element_cm-1": {"Cu": 118, "Cd": 124, "V": 394, "O": 412}, "debye_temperature_of_the_mean_frequency_K": 626, "widest_gap_cm-1": 192, "branch_groups": [{"branches": 22, "range_cm-1": [0, 265], "kinetic_energy_percent": {"O": 36, "Cd": 26, "Cu": 25, "V": 13}}, {"branches": 12, "range_cm-1": [287, 481], "kinetic_energy_percent": {"O": 84, "V": 10}}, {"branches": 8, "range_cm-1": [673, 871], "kinetic_energy_percent": {"O": 77, "V": 23}}], "zero_point_energy_meV_per_atom": 60.7, "vibrational_free_energy_meV_per_atom": {"50 K": 60, "100 K": 57, "200 K": 44, "298 K": 22, "600 K": -82, "1000 K": -275}, "vibrational_entropy_J_per_K_mol_atoms": {"50 K": 3.0, "100 K": 8.3, "200 K": 17.7, "298 K": 24.9, "600 K": 40.1, "1000 K": 52.2}, "isochoric_heat_capacity_J_per_K_mol_atoms": {"50 K": 5.2, "100 K": 10.5, "200 K": 16.5, "298 K": 19.6, "600 K": 23.2, "1000 K": 24.3}, "isochoric_specific_heat_at_298_K_J_per_g_K": 0.473, "mean_on_site_force_constant_N_per_m": {"Cu": 98, "Cd": 132, "V": 690, "O": 214}, "rms_displacement_along_one_axis_at_298_K_Å": {"Cu": 0.16, "Cd": 0.091, "V": 0.077, "O": 0.105}, "rms_displacement_along_one_axis_at_0_K_Å": {"Cu": 0.06, "Cd": 0.039, "V": 0.039, "O": 0.062}, "rms_displacement_by_axis_at_298_K_Å": {"Cu": {"a": 0.217, "b": 0.148, "c": 0.088}, "Cd": {"a": 0.091, "b": 0.101, "c": 0.08}, "V": {"a": 0.077, "b": 0.081, "c": 0.072}, "O": {"a": 0.11, "b": 0.114, "c": 0.09}}}, "structure": {"cell": {"a": 5.982, "b": 8.996, "c": 6.492}, "sites": [["Cu", "4c", 0, 0.3075, 0.25], ["Cd", "4a", 0, 0, 0], ["V", "4c", 0, 0.6344, 0.25], ["O", "8f", 0, 0.2585, 0.5323], ["O", "8g", 0.2333, 0.5174, 0.25]], "relaxed_in": "r²SCAN", "starting_structure": "a measured one from the Crystallography Open Database"}, "ground_state": {"method": "r²SCAN", "program": "dft", "energy_above_hull_meV_per_atom": 27, "magnetic_order": "none"}, "notes_on_the_results": {"notes": ["The zone's boundary is listed only where a wave doubles the cell. The softest mode there has 79% of its kinetic energy on Cu, and moves the atoms mostly along a. Cu moves furthest."]}, "run_times": {"this_property": ["r²SCAN single point (14 atoms, 192 k-points): 18 s on 4 vCPUs (AMD EPYC).", "r²SCAN single point, 63 runs: from 12 s (14 atoms, 192 k-points) to 39 s (28 atoms, 96 k-points) on 16 vCPUs, summing to 27 min.", "r²SCAN DFPT permittivity and Born charges with their ground state (14 atoms, 144 k-points, further k-points of its own for the field's response): 19 s on 16 vCPUs (AMD EPYC).", "phonopy, phonon spectrum and thermal properties from given force constants (14 atoms): 4 s on 4 vCPUs (AMD EPYC).", "phonopy, phonon density of states from given force constants (14 atoms): 3 s on 4 vCPUs (AMD EPYC).", "phonopy, phonon dispersion from given force constants (14 atoms): 1 s on 4 vCPUs (AMD EPYC).", "Together these used 7.4 vCPU-hours."]}}